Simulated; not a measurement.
{"formula": "CaLa2Ir2", "space_group": "P4/mbm", "property": "optical response and colour of a metal", "method": {"name": "r²SCAN", "program": "dft", "known_error": "In our tests on 21 metals, its reflectance near 633 nm missed the measured one by 4 percentage points in the median, but by 19 to 28 in copper, TiN and AuAl₂, and in an earlier test by 38 in VN."}, "notes": ["The spectrum is that of independent particles, without local fields or spin–orbit coupling. The free electrons' damping isn't calculated, but taken as 0.1 eV. The transitions between bands are smeared by 0.1 eV, and their lifetimes, which would smooth peaks and dips, are left out.", "A reflectance is a flat surface's at normal incidence, and the colour is that of its mirror reflection in daylight. They and ε are means over polarisations. The film is free-standing and has that mean ε, and the sunlight is AM1.5G. The sphere is far smaller than the wavelength, and a value for a range is a mean over photon energy. The dip is the lowest clear local minimum from 390 to 750 nm, and its place is only rough.", "r²SCAN misplaces the f levels of La, so the transitions from or to them are unreliable.", "The lowest plasmon is taken as the first energy at which ε₁ rises through zero with an ε₂ under 2, or under 5 if that zero is sharp. The strongest peak of energy loss can lie far higher. Over 8 eV ε₁ often grazes zero, so the plasmon can be many eV wide, and another zero could have counted. Its energy hasn't been tested against measurement."], "values": {"unscreened_plasma_energy_of_free_electrons_eV": 1.94, "least_unscreened_plasma_energy_over_polarisations_eV": 1.85, "polarisation_of_plasmon_and_onset": "none, as they are those of the mean ε", "lowest_plasmon_eV": 10.74, "interband_onset_eV": null, "reflectance_percent": {"450 nm": 56, "550 nm": 52, "633 nm": 55, "650 nm": 55}, "permittivity_at_633_nm": {"ε1": 0.73, "ε2": 23}, "dip_in_reflectance": {"wavelength_nm": 560, "reflectance_percent": 52}, "interband_ε2": {"0.5 eV": 54, "0.75 eV": 41, "1 eV": 28, "1.25 eV": 33, "1.5 eV": 38, "2 eV": 22, "3 eV": 17, "5 eV": 7.0}, "colour_CIELAB": {"L*": 78, "a*": 2, "b*": -3, "C*": 3}, "sunlight_absorbed_by_an_opaque_piece_percent": 43, "daylight_through_a_10_nm_film_percent": 21, "width_of_hyperbolic_range_eV": 0.0, "absorption_of_a_small_sphere_in_water_um2_per_um3": {"400 to 700 nm": 12, "700 to 1350 nm": 3.9}, "mean_interband_ε2_from_800_to_2500_nm": 37}, "structure": {"cell": {"a": 7.971, "c": 3.964}, "sites": [["Ca", "2a", 0, 0, 0], ["La", "4h", 0.1573, 0.6573, 0.5], ["Ir", "4g", 0.3589, 0.8589, 0]], "relaxed_in": "r²SCAN", "starting_structure": "a calculated one from the Open Quantum Materials Database"}, "ground_state": {"method": "r²SCAN", "program": "dft", "energy_above_hull_meV_per_atom": 55, "magnetic_order": "none"}, "notes_on_the_results": {"notes": ["The free electrons' plasma energy is 1.94 eV (2.0 across c and 1.9 along c). The mean ε₁ first rises through zero at 0.21 eV, but with an ε₂ of 102 that is too damped to count as a plasmon. The lowest zero that is sharp, or has little loss, is the plasmon at 10.74 eV.", "Up to 8 eV, the mean ε₂ of the transitions between bands has a local peak of 38 at 1.5 eV. It is already over 1 at 0.3 eV, the lowest energy that is looked at, so no onset is given. A clear window, in which it stays under 1 just above the plasmon, is looked for only where the plasmon lies under 5 eV.", "At 633 nm, by axis, ε is 1.6 + 20i across c and −1.0 + 29i along c. Depending on the polarisation, it reflects 52% across c and 60% along c, a contrast of 8 points.", "The absorption of a small sphere of it in water has no strong, clear peak between 0.5 and 5 eV, but rises to 74 μm² per μm³ by 5 eV. The sphere's plasmon needs ε₁ near −3.5 and a small ε₂.", "From 2.29 eV to 2.75 eV, ε₁ is negative for one polarisation and positive for another, and that is the widest of several such stretches. But to count as hyperbolic it has to be larger in size than ε₂ in both, and no such range is 0.05 eV wide. Within that stretch it comes nearest at 2.46 eV, where ε is 3.5 + 20i across c and −4.6 + 26i along c."]}, "run_times": {"this_property": ["r²SCAN single point with independent-particle optics (10 atoms, 224 k-points, 112-point k-mesh for the optics, 215 bands, k·p interpolation between the k-points): 2.7 min on 4 vCPUs (AMD EPYC)."]}}